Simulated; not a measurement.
{"series": "Ions by the loss of X from Sn(NH2)3X, in the gas", "what_changes": "the ligand X", "about": "These values are gathered from the members' own records, and the series may have further members that aren't given here. A pair of members is compared in the methods that have both. The methods disagree on it if two put it in opposite orders, each by more than any stated margin, and it's otherwise too close to tell if one is within that margin. Signs are counted likewise. A percentage is null where the mean size is within the margin. Agreement between methods doesn't show that they're right.", "quantities": [{"quantity": "the threshold at 0 K of dissociative attachment, with the electron on what is lost, in eV", "methods_and_checks": ["A threshold is the least energy that an electron has to bring for the parts at rest, with no barrier or resonance calculated, and a negative one means that the step gives out energy. Single points in PySCF, in a triple-zeta basis with diffuse functions (quadruple zeta for CCSD(T)), on ωB97X-D3(BJ) structures, with a shared spin–orbit shift and, unless the value is vertical, zero-point energy. A member may never have been made. Each ion has the lowest form that any start reached. Other isomers weren't searched for, and may lie lower. Thresholds of attachment aren't checked against measurements."], "members": [{"member": "e⁻ + SnH(NH2)3 → Sn(NH2)3 + H⁻ (X = H)", "ωB97M-V": 2.22, "PBE0-D3(BJ)": 2.22, "r²SCAN-D4": 2.06, "B2GP-PLYP-D3(BJ)": 2.37, "CCSD(T)": 2.31}, {"member": "e⁻ + SnMe(NH2)3 → Sn(NH2)3 + CH3⁻ (X = Me)", "ωB97M-V": 2.76, "PBE0-D3(BJ)": 2.74, "r²SCAN-D4": 2.54, "B2GP-PLYP-D3(BJ)": 2.78, "CCSD(T)": 2.8}, {"member": "e⁻ + SnF(NH2)3 → Sn(NH2)3 + F⁻ (X = F)", "ωB97M-V": 1.7, "PBE0-D3(BJ)": 1.61, "r²SCAN-D4": 1.57, "B2GP-PLYP-D3(BJ)": 1.62, "CCSD(T)": 1.77}, {"member": "e⁻ + SnCl(NH2)3 → Sn(NH2)3 + Cl⁻ (X = Cl)", "ωB97M-V": 0.36, "PBE0-D3(BJ)": 0.33, "r²SCAN-D4": 0.21, "B2GP-PLYP-D3(BJ)": 0.36, "CCSD(T)": 0.43}, {"member": "e⁻ + Sn(NH2)4 → Sn(NH2)3 + NH2⁻ (X = NH2, amido)", "ωB97M-V": 2.47, "PBE0-D3(BJ)": 2.42, "r²SCAN-D4": 2.25, "B2GP-PLYP-D3(BJ)": 2.44, "CCSD(T)": 2.49}], "agreement": {"margin": 0.05, "all methods": {"on_each_member's_sign": {"agree": 5, "disagree": 0}, "on_each_pair's_order": {"agree": 10, "disagree": 0}}, "PBE0-D3(BJ) against ωB97M-V": {"on_each_member's_sign": {"agree": 5, "disagree": 0}, "on_each_pair's_order": {"agree": 10, "disagree": 0}, "mean_difference": -0.038, "mean_absolute_difference_as_percent_of_the_mean_size": 2.0, "mean_absolute_difference_in_changes_between_members_as_percent_of_their_mean_size": 3.8}, "r²SCAN-D4 against ωB97M-V": {"on_each_member's_sign": {"agree": 5, "disagree": 0}, "on_each_pair's_order": {"agree": 10, "disagree": 0}, "mean_difference": -0.176, "mean_absolute_difference_as_percent_of_the_mean_size": 9.3, "mean_absolute_difference_in_changes_between_members_as_percent_of_their_mean_size": 4.5}, "B2GP-PLYP-D3(BJ) against ωB97M-V": {"on_each_member's_sign": {"agree": 5, "disagree": 0}, "on_each_pair's_order": {"agree": 10, "disagree": 0}, "mean_difference": 0.012, "mean_absolute_difference_as_percent_of_the_mean_size": 2.9, "mean_absolute_difference_in_changes_between_members_as_percent_of_their_mean_size": 9.2}, "CCSD(T) against ωB97M-V": {"on_each_member's_sign": {"agree": 5, "disagree": 0}, "on_each_pair's_order": {"agree": 10, "disagree": 0}, "mean_difference": 0.058, "mean_absolute_difference_as_percent_of_the_mean_size": 3.0, "mean_absolute_difference_in_changes_between_members_as_percent_of_their_mean_size": 3.1}}}, {"quantity": "the threshold at 0 K of dissociative ionisation, in eV", "methods_and_checks": ["A threshold is the least energy that an electron has to bring for the parts at rest, with no barrier or resonance calculated, and a negative one means that the step gives out energy. Single points in PySCF, in a triple-zeta basis with diffuse functions (quadruple zeta for CCSD(T)), on ωB97X-D3(BJ) structures, with a shared spin–orbit shift and, unless the value is vertical, zero-point energy. A member may never have been made. Each ion has the lowest form that any start reached. Other isomers weren't searched for, and may lie lower. The check that follows covers only the members that are marked as within it. On 16 measured thresholds of dissociative ionisation (of halomethanes, three hydrides and three carbonyls), ωB97M-V is off by a mean of 0.25 eV (2.1%), which passes the limit of 3% that was set beforehand, as do its trends."], "members": [{"member": "e⁻ + SnH(NH2)3 → Sn(NH2)3⁺ + H + 2 e⁻ (X = H)", "note": "Sn(NH2)3⁺ keeps 2 imaginary modes, of up to 77i cm⁻¹, which pushing the atoms that way didn't remove.", "ωB97M-V": 9.54, "PBE0-D3(BJ)": 9.42, "r²SCAN-D4": 9.53, "B2GP-PLYP-D3(BJ)": 9.46, "CCSD(T)": 9.62}, {"member": "e⁻ + SnMe(NH2)3 → Sn(NH2)3⁺ + CH3 + 2 e⁻ (X = Me)", "note": "Sn(NH2)3⁺ keeps 2 imaginary modes, of up to 77i cm⁻¹, which pushing the atoms that way didn't remove.", "ωB97M-V": 9.37, "PBE0-D3(BJ)": 9.28, "r²SCAN-D4": 9.19, "B2GP-PLYP-D3(BJ)": 9.31, "CCSD(T)": 9.44}, {"member": "e⁻ + SnF(NH2)3 → Sn(NH2)3⁺ + F + 2 e⁻ (X = F)", "note": "Sn(NH2)3⁺ keeps 2 imaginary modes, of up to 77i cm⁻¹, which pushing the atoms that way didn't remove.", "ωB97M-V": 11.59, "PBE0-D3(BJ)": 11.45, "r²SCAN-D4": 11.65, "B2GP-PLYP-D3(BJ)": 11.55, "CCSD(T)": 11.7}, {"member": "e⁻ + SnCl(NH2)3 → Sn(NH2)3⁺ + Cl + 2 e⁻ (X = Cl)", "note": "Sn(NH2)3⁺ keeps 2 imaginary modes, of up to 77i cm⁻¹, which pushing the atoms that way didn't remove.", "ωB97M-V": 10.5, "PBE0-D3(BJ)": 10.47, "r²SCAN-D4": 10.57, "B2GP-PLYP-D3(BJ)": 10.45, "CCSD(T)": 10.54}, {"member": "e⁻ + Sn(NH2)4 → Sn(NH2)3⁺ + NH2 + 2 e⁻ (X = NH2, amido)", "note": "Sn(NH2)3⁺ keeps 2 imaginary modes, of up to 77i cm⁻¹, which pushing the atoms that way didn't remove.", "ωB97M-V": 9.7, "PBE0-D3(BJ)": 9.58, "r²SCAN-D4": 9.57, "B2GP-PLYP-D3(BJ)": 9.67, "CCSD(T)": 9.8}], "agreement": {"margin": 0.05, "all methods": {"on_each_member's_sign": {"agree": 5, "disagree": 0}, "on_each_pair's_order": {"agree": 9, "disagree": 0, "too_close_to_tell": 1}}, "PBE0-D3(BJ) against ωB97M-V": {"on_each_member's_sign": {"agree": 5, "disagree": 0}, "on_each_pair's_order": {"agree": 10, "disagree": 0}, "mean_difference": -0.1, "mean_absolute_difference_as_percent_of_the_mean_size": 1.0, "mean_absolute_difference_in_changes_between_members_as_percent_of_their_mean_size": 4.6}, "r²SCAN-D4 against ωB97M-V": {"on_each_member's_sign": {"agree": 5, "disagree": 0}, "on_each_pair's_order": {"agree": 9, "disagree": 0, "too_close_to_tell": 1}, "mean_difference": -0.038, "mean_absolute_difference_as_percent_of_the_mean_size": 0.9, "mean_absolute_difference_in_changes_between_members_as_percent_of_their_mean_size": 12.8}, "B2GP-PLYP-D3(BJ) against ωB97M-V": {"on_each_member's_sign": {"agree": 5, "disagree": 0}, "on_each_pair's_order": {"agree": 10, "disagree": 0}, "mean_difference": -0.052, "mean_absolute_difference_as_percent_of_the_mean_size": 0.5, "mean_absolute_difference_in_changes_between_members_as_percent_of_their_mean_size": 2.2}, "CCSD(T) against ωB97M-V": {"on_each_member's_sign": {"agree": 5, "disagree": 0}, "on_each_pair's_order": {"agree": 10, "disagree": 0}, "mean_difference": 0.08, "mean_absolute_difference_as_percent_of_the_mean_size": 0.8, "mean_absolute_difference_in_changes_between_members_as_percent_of_their_mean_size": 3.1}}}, {"quantity": "the threshold at 0 K of dissociative attachment, with the electron on what remains, in eV", "methods_and_checks": ["A threshold is the least energy that an electron has to bring for the parts at rest, with no barrier or resonance calculated, and a negative one means that the step gives out energy. Single points in PySCF, in a triple-zeta basis with diffuse functions (quadruple zeta for CCSD(T)), on ωB97X-D3(BJ) structures, with a shared spin–orbit shift and, unless the value is vertical, zero-point energy. A member may never have been made. Each ion has the lowest form that any start reached. Other isomers weren't searched for, and may lie lower. Thresholds of attachment aren't checked against measurements."], "members": [{"member": "e⁻ + SnH(NH2)3 → Sn(NH2)3⁻ + H (X = H)", "ωB97M-V": 0.98, "PBE0-D3(BJ)": 0.94, "r²SCAN-D4": 0.9, "B2GP-PLYP-D3(BJ)": 0.88, "CCSD(T)": 0.95}, {"member": "e⁻ + SnMe(NH2)3 → Sn(NH2)3⁻ + CH3 (X = Me)", "ωB97M-V": 0.81, "PBE0-D3(BJ)": 0.8, "r²SCAN-D4": 0.57, "B2GP-PLYP-D3(BJ)": 0.73, "CCSD(T)": 0.77}, {"member": "e⁻ + SnF(NH2)3 → Sn(NH2)3⁻ + F (X = F)", "ωB97M-V": 3.03, "PBE0-D3(BJ)": 2.97, "r²SCAN-D4": 3.02, "B2GP-PLYP-D3(BJ)": 2.97, "CCSD(T)": 3.03}, {"member": "e⁻ + SnCl(NH2)3 → Sn(NH2)3⁻ + Cl (X = Cl)", "ωB97M-V": 1.94, "PBE0-D3(BJ)": 1.99, "r²SCAN-D4": 1.94, "B2GP-PLYP-D3(BJ)": 1.87, "CCSD(T)": 1.88}, {"member": "e⁻ + Sn(NH2)4 → Sn(NH2)3⁻ + NH2 (X = NH2, amido)", "ωB97M-V": 1.14, "PBE0-D3(BJ)": 1.1, "r²SCAN-D4": 0.94, "B2GP-PLYP-D3(BJ)": 1.09, "CCSD(T)": 1.13}], "agreement": {"margin": 0.05, "all methods": {"on_each_member's_sign": {"agree": 5, "disagree": 0}, "on_each_pair's_order": {"agree": 9, "disagree": 0, "too_close_to_tell": 1}}, "PBE0-D3(BJ) against ωB97M-V": {"on_each_member's_sign": {"agree": 5, "disagree": 0}, "on_each_pair's_order": {"agree": 10, "disagree": 0}, "mean_difference": -0.02, "mean_absolute_difference_as_percent_of_the_mean_size": 2.5, "mean_absolute_difference_in_changes_between_members_as_percent_of_their_mean_size": 4.6}, "r²SCAN-D4 against ωB97M-V": {"on_each_member's_sign": {"agree": 5, "disagree": 0}, "on_each_pair's_order": {"agree": 9, "disagree": 0, "too_close_to_tell": 1}, "mean_difference": -0.106, "mean_absolute_difference_as_percent_of_the_mean_size": 6.7, "mean_absolute_difference_in_changes_between_members_as_percent_of_their_mean_size": 12.4}, "B2GP-PLYP-D3(BJ) against ωB97M-V": {"on_each_member's_sign": {"agree": 5, "disagree": 0}, "on_each_pair's_order": {"agree": 10, "disagree": 0}, "mean_difference": -0.072, "mean_absolute_difference_as_percent_of_the_mean_size": 4.6, "mean_absolute_difference_in_changes_between_members_as_percent_of_their_mean_size": 2.2}, "CCSD(T) against ωB97M-V": {"on_each_member's_sign": {"agree": 5, "disagree": 0}, "on_each_pair's_order": {"agree": 10, "disagree": 0}, "mean_difference": -0.028, "mean_absolute_difference_as_percent_of_the_mean_size": 1.8, "mean_absolute_difference_in_changes_between_members_as_percent_of_their_mean_size": 2.8}}}]}